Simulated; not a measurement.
{"defect": "a vacancy of O", "place": "3.3 Å into the amorphous Al₂SiO₅ from interface 2, the N face, (000-1), of GaN under Al₂SiO₅", "stack": "Al₂SiO₅ on GaN(0001)", "series": ["the O vacancy in a stack of Al₂SiO₅ on GaN(0001), by its depth at interface 2, the N face, (000-1), of GaN under Al₂SiO₅"], "model": "The clean cell has 275 atoms and is 11.5 × 11.5 Å in the plane. It repeats 13 Å of GaN and 11 Å of amorphous Al₂SiO₅, with no vacuum. The cell is a periodic stack of 13 Å of GaN(0001), at its own r²SCAN lattice in the plane, and 11 Å of amorphous Al₂SiO₅, of about 2.8 g/cm³. The channel's two faces have 14 Ga–O, 7 N–Al, 5 N–Si, 3 N–H and 1 Ga–H bonds. The film has just enough oxygen to close every shell. The learned potentials NEP89 and PET-MAD melted the film and cooled it over about 110 ps, with restraints that kept the faces' chosen bonds, the layers and a small dipole, and kept it from crystallising. It was chosen from several such quenches for a clean gap and a weak field in the channel, in r²SCAN. r²SCAN made and undid 12 defects in it, to let it settle, and relaxed its atoms and its period. A real interface has many local structures, and this is only one model.", "method": "Plane-wave PAW DFT in our DFT code, with waves that fade out about a cutoff of 510 eV and end at 561, the one k-point (¼, ¼, ¼) and 0.01 eV of Gaussian smearing. The meta-GGA r²SCAN and the screened hybrid HSE06 each relaxed all the atoms, at a fixed lattice. The learned potential PET-MAD, which knows no charge, relaxed 54 starts near this site and proposed 16 forms. Rough neutral single points, and then the relaxed states' orbitals, suggested which charges could be stable with the Fermi level between about -0.9 and 4.8 eV on HSE06's scale below. No charge past ±4 was tried, nor past ±2 in a cell that differs from the clean one only by an O atom or an added H. r²SCAN relaxed the likeliest forms, and some that were built by rule, with the charge +2, +1 or 0. In each charge that it held, it also relaxed any new form among the lowest two that another learned potential found from those forms and 32 or more distortions. That search had two rounds, whose starts and forms are counted together, repeats included. The second had more and other distortions, and handed up to twice as many forms to r²SCAN. HSE06 relaxed the lowest of them and further starts, with the charge +2, +1 or 0. Each charge's lowest state was then solved again, in every functional, with a free spin and a search for lower electronic states. A charge counts only if it stays at the defect. Its periodic images are removed by this study's own solution of Komsa and Pasquarello's model, with a Gaussian charge and a fitted dipole between layers of calculated permittivity, lined up at the far atoms. As a check, HSE06 relaxed each state again in a cell of twice the area, without that search. A layer's band edges are calculated apart, in the same functional on a k-mesh, and lined up by the potential at its inner atoms. They are the bulk material's, and lack a thin layer's confinement, though a monolayer's are those of the lone sheet. A crystal's have r²SCAN's shift from spin–orbit coupling, which nothing else has, and a glass's lie in the tails of its bands. No energy has vibrations or temperature.", "known_errors": "Against 10 measured levels of dangling bonds at Si and SiC under SiO₂, HSE06 was 0.58 eV off on average (28% of the gap). That failed our check, as it did no better between like cases than predicting no change. On Si its +1/0 levels were on average 0.31 eV too low (28%), and its 0/−1 levels 0.13 eV too high (12%). On SiC those of a C adatom over a second-layer C, which may not be the measured centre, were 2.01 eV too high (62%). On the hollow site, which was tried afterwards, its +1/0 level was 0.43 eV too low (13%), and its 0/−1 level 0.92 eV too high (28%). Against 46 measured levels of main-group defects in bulk crystals, placed in the middle of such stacks' channels, HSE06 gave a value for 43, and was 0.13 eV off on average (7% of the gap). That missed our marks, but beat predicting no change between like cases. Against 24 measured levels of transition metals placed likewise, HSE06 was 0.18 eV off on average (13% of the gap). That passed our check. Against 9 measured levels in insulators, which are less surely assigned, HSE06 gave a value for 7, and was 0.54 eV off on average (8% of the insulator's calculated gap), mostly too low. That missed our marks, but beat predicting no change between like cases. Against 36 measured valence offsets at insulators, HSE06 was 0.73 eV off on average (36% of their size), mostly too low. That missed our marks, but beat predicting no change between like cases. HSE06's isotropic hyperfine couplings were a median of 22% from 9 measured ones. That missed our marks, but beat predicting no change between like cases. A 4×4 k-mesh moved r²SCAN's formation energies of seven defects by up to 0.03 eV (about 1%) in a stack on Si that is 12 Å wide, and a Si vacancy's by 0.18 eV (about 5%) in one of 11 Å. The search for forms had one round unless the method says two, and it can miss a lower one, above all in a glass. After one round, a harder search put some charge over 0.1 eV lower in r²SCAN in 18 of 70 random defects, by 0.55 eV on average (19% of those formation energies) and up to 1.3. After two, a third round did so in 8 of 50 others, by 0.47 eV on average (23% of those formation energies) and up to 1.0. A state with fewer than two unpaired electrons had our DFT code's light search for lower electronic states, and its standard one lowered none of 180 such states. In 139 defects, VASP's r²SCAN levels on the same structures differed by 0.02 eV on average (0.8% of the first layer's HSE06 gap).", "notes": ["In r²SCAN charge +2 lies 1.17 eV lower, by its relaxation alone, once the defect has moved to a site nearby, which isn't counted here.", "In r²SCAN charge +1 lies 0.16 eV lower, by its relaxation alone, once the defect has moved to a site nearby, which isn't counted here.", "In HSE06's charge +2 the stack has rebonded well beyond the defect, and an atom over 5 Å away has moved by over 1 Å. Its energy and levels include that rearrangement.", "No vacancy was annealed. An ionic glass can close up around an ionised one, so charge +2 may reach lower forms, which would raise its levels. In two bulk cells of amorphous IGZO, anneals gained 0.5 to 0.9 eV, though much of that may have been the glass's own ageing.", "The defect may have further levels in its own layer's wider gap, since a charge whose orbital lies in the bands of GaN can't be kept on it here.", "At a level outside the gap of GaN, one of the two charges would in time give its carrier to those bands. It stays at the defect here, since this thin cell's gap is wider or its own atoms hold it.", "In the cell of twice the area, the stack rearranged far from the defect in charge +2 and +1, so that gives no check."], "conventions": "Edges, levels and orbitals count from each functional's own valence edge of GaN, where that layer comes nearest to the defect. A formation energy has the Fermi level there, and exchanges atoms with O₂ molecules. Atoms keep their numbers in the clean stack. The near atoms' places count from the defect's centre, with z across the layers. Each is at its periodic image nearest that, so a bond may cross the cell's edge. An IAO charge is an atom's charge in our DFT code's intrinsic atomic orbitals. A distortion includes any shift of whole layers against each other, which so small a cell can exaggerate.", "the_site_in_the_clean_stack_in_HSE06": {"atoms": [{"atom": "O236", "bonds_angstrom": ["Si 1.631", "Al 1.819"], "bond_angles_degrees": [139.6], "iao_charge": -0.89}], "distances_between_its_neighbours_angstrom": [2.96, 3.24, 3.46]}, "band_edges_eV": {"HSE06": {"GaN": {"valence": 0.0, "conduction": 3.21}, "amorphous Al₂SiO₅": {"valence": -0.9, "conduction": 4.82}}, "HISS": {"GaN": {"valence": 0.0, "conduction": 4.06}, "amorphous Al₂SiO₅": {"valence": -1.15, "conduction": 5.61}}, "TASK": {"GaN": {"valence": 0.0, "conduction": 3.11}, "amorphous Al₂SiO₅": {"valence": -0.72, "conduction": 5.8}}, "r²SCAN": {"GaN": {"valence": 0.0, "conduction": 2.36}, "amorphous Al₂SiO₅": {"valence": -0.66, "conduction": 3.96}}, "G₀W₀ from HSE06, in the bulk crystal, on HSE06's scale, with no like correction to the defect's levels": {"known_error": "G₀W₀'s edges aren't shown to be better than the hybrids'. It has no vertex terms or vibrations, its gap of Si is 1.41 eV, or 26% over the 1.12 measured at room temperature, and a start from r²SCAN made seven crystals' gaps 6 to 15% narrower.", "GaN": {"valence": -0.8, "conduction": 3.11}}}, "lowest held charges as the Fermi level rises through the gap of GaN": {"HSE06": ["+2", "0"], "HISS": ["+2", "0"], "TASK": ["+2", "0"], "r²SCAN": ["+2", "0"]}, "charge_transition_levels": [{"charges": "+2/+1", "against GaN": {"over the conduction edge": ["HSE06", "r²SCAN"], "in the gap": ["HISS", "TASK"]}, "in_HSE06": {"both_charges_can_be_the_lowest": false, "note": "The two charges differ in their bonds, so the distortion and any relaxation energy include that rebonding, which may have a barrier.", "from the edges of GaN, eV": {"under_conduction": -0.29}, "from the edges of amorphous Al₂SiO₅, eV": {"over_valence": 4.4, "under_conduction": 1.32}, "at the fixed atoms of charge +1": {"vertical_level_eV": 0.34, "relaxation_energy_eV": 3.16}}}, {"charges": "+2/0", "eV": {"HSE06": 2.69, "HISS": 3.11, "TASK": 2.21, "r²SCAN": 2.06}, "against GaN": {"in the gap": ["HSE06", "HISS", "TASK", "r²SCAN"]}, "in_HSE06": {"both_charges_can_be_the_lowest": true, "note": "The two charges differ in their bonds, so the distortion and any relaxation energy include that rebonding, which may have a barrier.", "from the edges of GaN, eV": {"over_valence": 2.69, "under_conduction": 0.52}, "from the edges of amorphous Al₂SiO₅, eV": {"over_valence": 3.59, "under_conduction": 2.12}}}, {"charges": "+1/0", "eV": {"HSE06": 1.89, "HISS": 2.35, "TASK": 1.5, "r²SCAN": 1.34}, "against GaN": {"in the gap": ["HSE06", "HISS", "TASK", "r²SCAN"]}, "in_HSE06": {"both_charges_can_be_the_lowest": false, "note": "The two charges differ in their bonds, so the distortion and any relaxation energy include that rebonding, which may have a barrier.", "from the edges of GaN, eV": {"over_valence": 1.89, "under_conduction": 1.32}, "from the edges of amorphous Al₂SiO₅, eV": {"under_conduction": 2.93}, "at the fixed atoms of charge +1": {"vertical_level_eV": 3.92, "relaxation_energy_eV": 2.03}, "at the fixed atoms of charge 0": {"vertical_level_eV": -0.22, "relaxation_energy_eV": 2.1}}}], "charge_states": [{"charge": "+2", "formation_energy_eV": {"r²SCAN": 1.95}, "in_HSE06": {"net_spin_moment_mu_B": 0, "atoms": [{"atom": "Si209", "bonds_angstrom": {"O245": 1.581, "O241": 1.598, "O190": 1.668, "O225": 1.679}, "bond_angles_degrees": [97.6, 103.0, 105.8, 110.4, 113.2, 123.5], "iao_charge": 1.8, "iao_charge_in_the_clean_stack": 1.77}, {"atom": "Al223", "bonds_angstrom": {"O202": 1.715, "O254": 1.765, "O186": 1.791, "O233": 1.81}, "bond_angles_degrees": [79.4, 88.1, 101.4, 123.0, 132.6, 137.3], "iao_charge_in_the_clean_stack": 1.37}, {"atom": "Al220", "bonds_angstrom": {"O204": 1.789, "O273": 1.825, "O186": 1.832, "N9": 1.899, "O242": 1.982}, "iao_charge": 1.28, "iao_charge_in_the_clean_stack": 1.25}, {"atom": "O171", "bonds_angstrom": {"Si179": 1.699, "Al253": 1.776}, "bond_angles_degrees": [138.0], "iao_charge": -0.89, "iao_charge_in_the_clean_stack": -0.88}, {"atom": "Al174", "bonds_angstrom": {"O270": 1.749, "O266": 1.86, "O211": 1.912, "O250": 1.959, "O251": 2.163}, "iao_charge": 1.34, "iao_charge_in_the_clean_stack": 1.35}, {"atom": "Al176", "bonds_angstrom": {"O180": 1.646, "O218": 1.747, "O226": 1.862, "O187": 1.865}, "bond_angles_degrees": [79.1, 86.1, 112.0, 121.3, 122.4, 125.6], "iao_charge": 1.44, "iao_charge_in_the_clean_stack": 1.39}, {"atom": "O241", "bonds_angstrom": {"Si209": 1.598, "Al178": 1.736}, "bond_angles_degrees": [145.3], "iao_charge": -0.92, "iao_charge_in_the_clean_stack": -0.88}, {"atom": "Al178", "bonds_angstrom": {"O241": 1.736, "O219": 1.782, "O218": 1.783, "O185": 1.833}, "bond_angles_degrees": [98.6, 101.0, 101.6, 102.5, 119.5, 128.1], "iao_charge": 1.37, "iao_charge_in_the_clean_stack": 1.35}], "distances_across_the_defect_angstrom": {"Al223–Al220": 3.31, "Si209–Al220": 4.93, "Si209–Al223": 5.31}, "new_bonds_angstrom": {"Al174–O251": 2.16, "Al176–O226": 1.86, "O182–Al261": 2.12, "Al208–O257": 1.87, "Si209–O225": 1.68}, "broken_bonds_angstrom": {"O171–Al174": 2.38, "Al176–O241": 3.3, "Al178–O216": 3.36, "O183–Al234": 3.02, "Al184–O251": 2.66, "Al222–O267": 2.58}, "largest_move_of_a_host_atom_angstrom": {"within 5 Å": 1.74, "beyond": 1.71}, "included_correction_for_periodic_images_eV": 0.37, "near_atoms_angstrom": {"Al223": [0.58, 2.11, 0.0], "O186": [0.43, 1.68], "Al220": [-0.35, 0.02, 2.39], "O242": [1.35, -0.91, 1.93], "O202": [-0.78, 2.36, -1.03], "O254": [1.71, -1.44], "O273": [-0.9, -1.7, 2.13], "O204": [-2.02, 0.59, 2.11], "O190": [0.26, -3.26, 0.23], "O245": [1.94, -2.14, -1.58], "O180": [-2.89, -1.4, 0.72], "Al177": [0.69, -2.57, 2.07], "Si209": [0.65, -3.02, -1.37], "O187": [-3.13, 0.76, -1.22], "O241": [-0.77, -2.68, -2.03], "O200": [3.45, -0.07, -0.56], "Al176": [-3.37, -1.05, -0.82], "Si179": [3.16, 1.28, -1.42], "O233": [1.69, 3.25, 0.85], "N9": [-0.31, 0.37, 4.25], "O218": [-3.45, -2.26, -2.08], "O171": [3.81, 2.75, -0.86], "Al178": [-2.2, -3.33, -2.75], "O225": [0.96, -4.62, -1.77], "O226": [-5.09, -0.57, -1.33], "O266": [2.19, 4.79, -1.75], "O185": [-2.12, -2.63, -4.44], "Al253": [5.29, 3.32, -0.07], "O219": [-4.95, -2.51], "Al174": [3.98, 4.69, -2.24], "O251": [3.94, 5.5, -0.23], "O270": [4.39, 3.8, -3.68], "O250": [-5.69, 4.37, -1.55], "O211": [5.1, -5.05, -2.68]}}, "higher_forms_without_the_electronic_search": {"r²SCAN": [{"eV_higher": 0.71, "net_spin_moment_mu_B": 0, "new_bonds_angstrom": {"Al174–O251": 2.25, "Al208–O257": 1.86, "Si209–O225": 1.69, "O217–Al222": 2.11}, "broken_bonds_angstrom": {"O171–Al174": 2.45, "Al184–O251": 2.59, "Al208–O225": 2.34}}]}}, {"charge": "+1", "formation_energy_eV": {"HSE06": 3.94, "HISS": 3.86, "r²SCAN": 4.74}, "in_HSE06": {"net_spin_moment_mu_B": 1, "atoms": [{"atom": "Si209", "bonds_angstrom": {"O245": 1.599, "O241": 1.612, "O190": 1.673}, "bond_angles_degrees": [105.2, 105.3, 120.7], "iao_charge": 1.42, "iao_charge_in_the_clean_stack": 1.77}, {"atom": "Al223", "bonds_angstrom": {"O202": 1.714, "O254": 1.777, "O186": 1.807, "O233": 1.842}, "bond_angles_degrees": [78.4, 89.0, 96.1, 122.9, 123.5, 144.8], "iao_charge": 1.34, "iao_charge_in_the_clean_stack": 1.37}, {"atom": "Al220", "bonds_angstrom": {"O204": 1.775, "O186": 1.825, "O273": 1.829, "N9": 1.893, "O242": 2.031}, "iao_charge": 1.25, "iao_charge_in_the_clean_stack": 1.25}, {"atom": "Al178", "bonds_angstrom": {"O219": 1.741, "O218": 1.78, "O216": 1.83, "O185": 1.888}, "bond_angles_degrees": [90.1, 97.4, 105.3, 116.3, 118.4, 130.4], "iao_charge": 1.38, "iao_charge_in_the_clean_stack": 1.35}, {"atom": "O241", "bonds_angstrom": {"Si209": 1.612, "Al176": 1.748}, "bond_angles_degrees": [130.6], "iao_charge": -0.9, "iao_charge_in_the_clean_stack": -0.88}, {"atom": "O219", "bonds_angstrom": {"Al261": 1.688, "Al178": 1.741}, "bond_angles_degrees": [129.8], "iao_charge": -0.93, "iao_charge_in_the_clean_stack": -0.91}, {"atom": "Al222", "bonds_angstrom": {"O263": 1.777, "O248": 1.802, "O267": 1.833, "O216": 1.922, "O217": 2.181}, "iao_charge": 1.36, "iao_charge_in_the_clean_stack": 1.36}], "distances_across_the_defect_angstrom": {"Al223–Al220": 3.24, "Si209–Al223": 3.46, "Si209–Al220": 3.61}, "new_bonds_angstrom": {"O217–Al222": 2.18}, "broken_bonds_angstrom": {"Al178–O241": 3.01, "O219–Al222": 2.66}, "largest_move_of_a_host_atom_angstrom": {"within 5 Å": 0.56, "beyond": 0.34}, "hirshfeld_spins": {"Si209": 0.46, "Al223": 0.1, "O241": 0.1, "O245": 0.07}, "hyperfine_couplings_MHz": [{"atom": "Si209", "isotope": "Si-29", "isotropic": -625.1, "principal_values": [-711.0, -582.9, -581.5]}, {"atom": "O241", "isotope": "O-17", "isotropic": -57.0, "principal_values": [-90.4, -40.9, -39.7]}, {"atom": "O245", "isotope": "O-17", "isotropic": -34.1, "principal_values": [-59.3, -21.9, -21.1]}, {"atom": "O242", "isotope": "O-17", "isotropic": -38.5, "principal_values": [-53.0, -31.3, -31.3]}], "localised_orbitals": [{"eV": 1.11, "spin": "up", "filling": 1.0, "share_on_the_near_atoms": 0.94, "largest_shares": {"Si209": 0.42, "O241": 0.12, "O245": 0.09, "Al223": 0.08}}, {"eV": 3.68, "spin": "down", "filling": 0.0, "share_on_the_near_atoms": 0.66, "largest_shares": {"Si209": 0.25, "Al223": 0.09, "O241": 0.07, "O242": 0.04}}], "included_correction_for_periodic_images_eV": 0.12, "near_atoms_angstrom": {"Si209": [0.54, -1.37, -0.74], "O241": [-0.87, -1.19, -1.5], "Al223": [0.61, 2.02, -0.04], "O186": [0.42, 1.63, 1.71], "Al220": [-0.41, 0.16, 2.4], "O242": [1.34, -0.8, 2.01], "O202": [-0.71, 2.42, -1.07], "O190": [0.37, -2.75, 0.19], "Al176": [-2.49, -0.98, -0.87], "O254": [1.62, 1.78, -1.49], "O273": [-0.95, -1.58, 2.19], "O245": [1.9, -1.57, -1.56], "O204": [-2.04, 0.79, 2.09], "O187": [0.76, -1.08], "O180": [-2.91, -1.34, 0.73], "Al177": [0.64, -2.42, 2.22], "O200": [3.57, 0.13, -0.45], "O233": [1.68, 3.3, 0.74], "N9": [-0.36, 0.45, 4.27], "O218": [-3.37, -2.17, -1.92], "O216": [-1.07, -4.51, -1.69], "Al178": [-2.42, -3.57, -2.5], "O248": [0.02, 4.57, -2.45], "O263": [-2.62, 4.15, -1.94], "O185": [-2.07, -4.23], "Al222": [-1.57, 5.35, -2.74], "O217": [-1.88, 4.12, -4.51], "O219": [-3.48, -4.94, -2.32], "O267": [-0.79, -5.07, -4.2], "Al261": [-4.91, -5.1]}}}, {"charge": "0", "formation_energy_eV": {"HSE06": 5.82, "HISS": 6.21, "r²SCAN": 6.08}, "in_HSE06": {"net_spin_moment_mu_B": 0, "atoms": [{"atom": "Si209", "bonds_angstrom": {"O245": 1.627, "O190": 1.699, "O241": 1.703, "Al223": 2.592}, "bond_angles_degrees": [97.8, 98.6, 106.1, 107.1, 117.8, 130.4], "iao_charge": 1.27, "iao_charge_in_the_clean_stack": 1.77}, {"atom": "Al223", "bonds_angstrom": {"O202": 1.766, "O254": 1.791, "O186": 1.853, "Si209": 2.592}, "bond_angles_degrees": [86.0, 100.5, 113.1, 113.5, 118.5, 122.7], "iao_charge": 1.04, "iao_charge_in_the_clean_stack": 1.37}, {"atom": "Al220", "bonds_angstrom": {"O204": 1.781, "O273": 1.833, "O186": 1.846, "N9": 1.889, "O242": 2.0}, "iao_charge": 1.24, "iao_charge_in_the_clean_stack": 1.25}, {"atom": "O233", "bonds_angstrom": {"Si205": 1.598, "Al230": 1.749}, "bond_angles_degrees": [151.3], "iao_charge": -0.9, "iao_charge_in_the_clean_stack": -0.86}], "distances_across_the_defect_angstrom": {"Si209–Al223": 2.59, "Al223–Al220": 2.95, "Si209–Al220": 3.6}, "new_bonds_angstrom": {"Si209–Al223": 2.59}, "broken_bonds_angstrom": {"Al223–O233": 2.93}, "largest_move_of_a_host_atom_angstrom": {"within 5 Å": 0.56, "beyond": 0.28}, "localised_orbitals": [{"eV": 0.09, "spin": "both", "filling": 1.0, "share_on_the_near_atoms": 0.85, "largest_shares": {"Si209": 0.25, "Al223": 0.19, "O245": 0.14, "O241": 0.07}}], "included_correction_for_periodic_images_eV": 0.0, "near_atoms_angstrom": {"Al223": [0.38, 1.22, -0.26], "Si209": [0.37, -1.31, -0.78], "O186": [0.49, 1.59, 1.56], "Al220": [-0.36, 0.2, 2.41], "O241": [-1.09, -1.66, -1.58], "O242": [1.35, -0.77, 2.07], "O202": [-0.76, 2.26, -1.12], "O190": [0.38, -2.65, 0.27], "O254": [1.6, 1.8, -1.44], "O245": [1.76, -1.62, -1.56], "O273": [-0.96, -1.53, 2.24], "Al176": [-2.6, -1.03, -0.85], "O204": [-2.0, 0.84, 2.1], "O187": [-2.97, 0.7, -1.11], "O180": [-2.9, -1.3, 0.78], "Al177": [0.63, -2.37, 2.2], "O200": [3.49, 0.09, -0.46], "Si205": [1.86, 2.42, 2.11], "O233": [1.99, 3.4, 0.85], "N9": [-0.33, 0.48, 4.28], "Al230": [2.18, 4.99, 0.16]}}, "change of HSE06's formation energy in a cell of twice the area, eV": 0.02}], "agreement_of_the_functionals": {"formation_energies_of_one_sign": "2 of 3"}, "run_times": ["r²SCAN relaxation in our DFT code, 18 runs (274 to 275 atoms): 123 to 996 s each on 16 vCPUs (AMD EPYC, Intel Xeon).", "search of the defect's forms with the learned potential PET-MAD, 2 runs (274 atoms): 286 to 314 s each on 16 vCPUs (Intel Xeon).", "r²SCAN single point with a search for lower states in our DFT code, 4 runs (274 to 275 atoms): 134 to 784 s each on 16 vCPUs (AMD EPYC, Intel Xeon).", "r²SCAN rough single points on the proposed forms in our DFT code, 3 runs (274 atoms): 155 to 390 s each on 16 vCPUs (AMD EPYC 9755, Intel Xeon).", "relaxations with a learned potential, and not DFT, 6 runs (274 atoms): 8 to 19 s each on one shared H100.", "HSE06 relaxation in our DFT code, 3 runs (274 to 275 atoms): 426 to 761 s each on 16 vCPUs (AMD EPYC, Intel Xeon).", "HSE06 single point with a search for lower states in our DFT code (275 atoms): 43 s on one H200.", "HSE06 relaxation in our DFT code (274 atoms): 716 s on 32 vCPUs (Intel Xeon).", "HSE06 single point with a search for lower states in our DFT code, 6 runs (274 atoms): 824 to 2,524 s each on 32 vCPUs (AMD EPYC, Intel Xeon).", "HISS single point with a search for lower states in our DFT code, 3 runs (274 atoms): 847 to 1,715 s each on 32 vCPUs (AMD EPYC, Intel Xeon).", "HISS single point with a search for lower states in our DFT code (275 atoms): 75 s on one H100.", "TASK single point with a search for lower states in our DFT code, 4 runs (274 to 275 atoms): 131 to 518 s each on 16 vCPUs (AMD EPYC, Intel Xeon).", "HSE06 relaxation in our DFT code (550 atoms): 34 s on one H200.", "HSE06 relaxation in our DFT code, 3 runs (549 atoms): 43 to 109 s each on one H100."]}